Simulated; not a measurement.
{"formula": "K2Al2As2O7", "space_group": "P-3m1", "property": "refractive index and optical absorption", "method": {"name": "r²SCAN by independent particles, moved to HSE06's gap, without excitons, local fields, phonons or spin–orbit coupling", "program": "dft", "known_error": "In our tests on 54 crystals with direct gaps over 1.2 eV, it missed the refractive index measured below the gap by 3% on average, while Abbe numbers were about a quarter too high, and absorption near the edge was often only half the measured."}, "notes": ["Coordinates of k are in the reciprocal axes of the conventional cell.", "The remaining notes are on the crystal's structure and ground state.", "The gap in r²SCAN is typically 20 to 30% too narrow, by our tests."], "caution": "The crystal's structure or ground state is in some doubt; see the notes after the results.", "values": {"refractive_index_at_long_wavelengths": 1.66, "electronic_permittivity": 2.77, "refractive_index_at_589_nm": 1.69, "refractive_index_at_589_nm_by_polarisation": {"across c": 1.71, "along c": 1.65}, "birefringence_at_long_wavelengths": 0.052, "birefringence_at_589_nm": 0.058, "abbe_number": 39, "onset_of_direct_absorption_at_1_per_μm_eV": 5.73, "onset_above_band_gap_eV": 0.07, "onset_of_direct_absorption_at_10_per_μm_eV": 5.84, "direct_absorption_at_589_nm_per_μm": 0, "efficiency_of_an_ideal_solar_cell_0.5_μm_thick_by_direct_absorption_percent": 0.0}, "structure": {"cell": {"a": 5.469, "c": 8.164}, "sites": [["K", "2d", "1/3", "2/3", 0.4058], ["Al", "2c", 0, 0, 0.2073], ["As", "2d", "1/3", "2/3", 0.8231], ["O", "1a", 0, 0, 0], ["O", "6i", 0.1732, 0.8268, 0.7092]], "relaxed_in": "r²SCAN", "starting_structure": "a calculated one, made by putting other elements into a structure from the Materials Project or the Crystallography Open Database and relaxing it with the learned potential PET-OMat"}, "ground_state": {"method": "r²SCAN", "program": "dft", "energy_above_hull_meV_per_atom": 0, "magnetic_order": "none"}, "notes_on_the_results": {"notes": ["Every transition is moved up by 0.85 eV, which makes the least direct gap 5.73 eV, as in HSE06. The band gap in HSE06 is 5.66 eV, and without phonons nothing is absorbed between the two.", "The transition across r²SCAN's least direct gap, at a point near k = (0.31, 0.31, 0), is allowed: its Kane energy 2|p|²/m is 1.16 eV, as a mean over polarisations (1.7 across c and 0.00 along c). Another strong transition lies only 0.05 eV higher, and isn't counted.", "Some polarisation reaches 1 per μm at 5.73 eV, and at 5.90 eV all of them do, a spread of 0.17 eV. By axis, it is first reached at 5.73 eV across c and 5.90 eV along c.", "Up to 13 eV, the mean ε₂, smoothed by 0.1 eV, has 5 peaks, of which the lowest in energy and the most prominent are 2.6 at 6.2 eV, 3.0 at 6.7 eV, 2.2 at 8.6 eV and 3.1 at 10.8 eV.", "The onsets share the error of HSE06's gap. In our tests on crystals other than halides to which it gave 4 to 6 eV, HSE06 missed 14 measured band gaps by 0.4 eV on average, nearly always too narrow, and 28 edges of absorption by as much, either way.", "The remaining notes are on the crystal's structure and ground state.", "Learned potentials relaxed some other structures of this formula and put them higher, and DFT didn't calculate them, so one may still be lower."]}, "run_times": {"this_property": ["HSE06 single point with band energies (13 atoms, 36 k-points, bands at 5 k-points): 17 s on 16 vCPUs (AMD EPYC).", "r²SCAN single point with independent-particle optics (13 atoms, 100 k-points, 92 bands, k·p interpolation between the k-points): 38 s on 4 vCPUs (Intel Xeon).", "r²SCAN single point with independent-particle optics (13 atoms, 100 k-points, 1 k-point for the optics, 27 empty bands): 11 s on 4 vCPUs (Intel Xeon).", "Together these used 7.8 vCPU-minutes."]}}